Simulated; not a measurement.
{"film": "amorphous In–Ga–Zn oxide (In:Ga:Zn = 2:1:3)", "defect": "one added F", "series": "Added F atoms in amorphous In–Ga–Zn oxide (In:Ga:Zn = 2:1:3), from site to site", "method": "Plane-wave PAW DFT in our DFT code, at the one k-point (¼, ¼, ¼) and at the film's own fixed lattice. r²SCAN found the structures, with the middle of a smooth cutoff at 330 eV in the searches and then at 540 eV. HSE06, DD-PBE0 and HISS are single points at those structures, at 510 eV. DD-PBE0 has 1/ε∞ = 0.26 of exact exchange, by the film's calculated ε∞, and HISS is a double range-separated hybrid. An even number of electrons was relaxed without spin, and then tested for a lower magnetic state in r²SCAN, but not in the hybrids. \"HSE06, relaxed\" is no single point, but has each structure converged again in HSE06. At each charge DFT relaxed starting structures about the site. Where a first round of those gave a form of the wanted sort, with an even number of electrons, a learned potential proposed more. The lowest form of that sort was taken, which needn't be the lowest in the cell. Where hops were searched, it then settled, step by step, into any lower minimum that it reaches with its charge kept, either over less than 0.2 eV or, if that minimum is no hop away, by a way no higher than its lowest hop. The film wasn't annealed about it. Only the ion F⁻ was searched, between the film's atoms or in the place of an O that it pushes out. The first starts lay within about 3.5 Å of the chosen O, and were followed wherever they relaxed to. A formation energy has the Fermi level at the same method's conduction edge, counts F from ½F₂ at rest, and has Kumagai and Oba's correction for a charge's images. The edges are from a 2×2×2 mesh through Γ. Electrons that spread over more than a quarter of the atoms are the band's, and give no value. Atoms' charges and spins, lengths and harmonic wavenumbers are r²SCAN's, the last with all but the defect's own atoms held. A free energy adds the ideal gases, those atoms' modes and an O₂'s spin states, less the chosen O's three modes for each O of the film that those atoms include or replace, and no other change in the film's vibrations or edges. To see whether the glass itself had relaxed, each of r²SCAN's forms was undone and relaxed, which can miss a gain. A form one hop away wasn't, and may include one. It's the end of a hop that was recorded, and others may end lower. In, Ga and Zn count as bonded to O, F or N within 2.65, 2.35 and 2.5 Å, and to Cl within 0.35 more. Two anions are bonded within 2.1 Å, or 2.3 with Cl. A metal's count of O leaves out an added O₂. Its bond to O is broken or made if it passes that length by 0.15 Å on both sides. Coordinates are in Å from the middle of the defect's anions, or from the O that has most of a lone hole, as are a form's distances to the chosen site and to other forms. The film's change leaves out any atom that is added or taken out, with its bonds.", "film's_making": "The film is modelled by 7 cubic, periodic and stoichiometric cells of 162 atoms, with no surface and no hydrogen of their own. A learned potential cooled each from a melt, at 10 K/ps from 1,900 to 700 K, at no pressure. 3 more of this film's cells were dropped for beginning to crystallise. r²SCAN relaxed the cells to zero pressure, though a cube keeps a shear stress of about 1 GPa, and aged them: it put a vacancy (neutral, and +2) or a proton at each O, or a hydride beside each metal atom, relaxed, undid that and relaxed again, and kept any form that was over 0.04 eV lower with no O–O or metal–metal bond. A wider search can still find lower ones. A sputtered or ALD film isn't made so, and its structure may differ.", "known_errors": "At 30 sites of ten such defects in three compositions, r²SCAN's search was repeated with up to twice the starts and other random shakes. Of their 55 forms, 51 kept their energy within 0.05 eV. The other four differed by 0.3 to 0.5 eV (20 to 35% of r²SCAN's mean gap), two each way, so a search can miss a lower form. In cells four times as large, relaxed again in r²SCAN at the lower cutoff and with no new search, 55 formation energies moved by 0.13 eV, and 39 levels by 0.12 (root mean squares; both about 9% of that gap). Those of charged added O, of two holes and of two trapped electrons moved by up to 0.5. At the same structures, 16 r²SCAN levels differed in VASP by 0.04 eV, and 47 formation energies by 0.08 (root mean squares; 3 and 6% of that gap).", "lab_check": "No energy or level of this defect in an amorphous film was compared with a measurement, so those and their trends with composition are unchecked. In crystals, the enthalpies of making ZnF₂ and GaF₃ from their metals' oxides and F₂, with O₂ given off, were compared with measured ones, at 298 K and with r²SCAN's harmonic modes. HSE06's were 2.5% off (0.05 eV for each F; a root mean square), within our bar of 0.2 eV, r²SCAN's and DD-PBE0's 3%, and HISS's 6%. HSE06's gap of amorphous InGaZnO₄ is 21% under measured ones, and DD-PBE0's and HISS's are 8 to 9% over.", "cell": {"atoms": "In24 Ga12 Zn36 O90", "side_Å": 12.56, "film's_density_g/cm³": 6.06}, "site": "cell 1, site 117, an O that was chosen at random, apart from its cell's others", "cell's_gap_eV": {"r²SCAN": 0.93, "HSE06": 2.02, "DD-PBE0": 2.81, "HISS": 2.91, "HSE06, relaxed": 2.08}, "calculated_static_permittivity_in_the_correction": 14.4, "charges": [{"charge": "−1", "starting_structures": "45", "it_is": "a fluoride ion", "its_anions": [{"atom": "F", "its_metals_(and_how_many_O_each_has)": "Zn at 1.97 Å (3 O), Zn at 2.05 Å (4 O), Zn at 2.45 Å (4 O)", "Bader_charge_e": -0.8}], "from_the_chosen_site_Å": 5.35, "film's_change": {"furthest_move": "Ga by 0.40 Å", "bonds_broken": "1 Ga–O and 1 Zn–O", "bonds_made": "1 Zn–O"}, "atoms_within_3.5_Å_xyz": "F 0.00 0.00 0.00; Zn -1.69 0.34 -0.96; Zn 0.22 -1.85 0.87; Zn 2.37 0.31 0.52; O 2.03 -1.49 -0.22; Zn -0.36 0.93 2.45; O -1.60 1.88 1.27; O -0.66 -1.04 2.54; O -1.13 2.09 -1.70; O 1.58 1.29 2.12; Zn 0.83 2.24 -1.76; O -1.39 -0.87 -2.60; O 2.20 2.10 -0.44; O -1.14 -2.95 -0.02; O -3.16 -0.28 0.19", "its_own_atoms'_wavenumbers_cm⁻¹": [400, 238, 194], "formation_energy_eV": {"r²SCAN": -2.96, "HSE06": -2.91, "DD-PBE0": -3.27, "HISS": -3.49, "HSE06, relaxed": -2.97}, "of_which_the_images'_correction_in_r²SCAN_eV": 0.09, "to_add_for_a_free_energy_eV": {"against": "1 bar of F₂", "100 °C": 0.32, "250 °C": 0.44}}], "note_on_the_runs": "A run of rough relaxations has up to four, with the time of all and the steps of the longest.", "run_times": ["rough r²SCAN relaxations of a search, in our DFT code, 13 runs (162 to 163 atoms): 114 to 1,397 s each on 4 vCPUs (AMD EPYC, Intel Xeon).", "relaxations with a learned potential, and not DFT (163 atoms): 7 s on one shared H100.", "r²SCAN relaxation and single point, in our DFT code (163 atoms): 222 s on 8 vCPUs (AMD EPYC).", "single points in HSE06, DD-PBE0, HISS, with the search for lower states, in our DFT code (163 atoms): 47 s on one H100.", "HSE06 relaxation and single point, in our DFT code (163 atoms): 41 s on one H100.", "r²SCAN force constants by finite differences, in our DFT code, 2 runs (162 to 163 atoms): 144 to 330 s each on 8 vCPUs (AMD EPYC, Intel Xeon).", "the molecule F₂ in each method, with its modes, in our DFT code (2 atoms): 148 s on 8 vCPUs (AMD EPYC).", "rough r²SCAN relaxations of a search, in our DFT code (162 atoms): 9 s on one H200.", "r²SCAN relaxation and single point, in our DFT code (162 atoms): 15 s on one H200.", "single points in HSE06, DD-PBE0, HISS, with the search for lower states, in our DFT code (162 atoms): 49 s on one H200.", "HSE06 relaxation and single point, in our DFT code (162 atoms): 23 s on one H200.", "single points in r²SCAN, HSE06, DD-PBE0, HISS, with the search for lower states, in our DFT code (162 atoms): 124 s on one H200.", "single points in HSE06, with the search for lower states, in our DFT code (162 atoms): 36 s on one H200."]}